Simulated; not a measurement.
{"formula": "CoTiO3", "space_group": "R-3", "property": "relaxed structure and formation energy", "method": {"name": "r²SCAN+U (U = 2.3 eV on Co and 1.4 eV on Ti)", "program": "dft", "known_error": "On oxides and halides with a U in our tests, it missed measured formation enthalpies by 0.03 eV per atom and volumes by 1% on average. Its competing phases and elements may have used any of our builds. Put on one zero, their energies agreed within 0.13 meV per atom in nine of ten, but about one magnetic run in fifty ended in another state."}, "notes": ["A learned potential took the relaxation's first steps, and DFT finished it. No distortion of lower symmetry was looked for, except any that an order of spins or orbitals brings, so the crystal may be unstable against one.", "The hull is built from a list of measured and predicted phases of these elements, in the same method. Most of those were relaxed by a learned potential and then loosely by DFT, which in a few left the potential's cell as it was.", "The energies of the metals with a U, and of O₂, F₂ and Cl₂, each have a shift that is fitted to measured formation enthalpies.", "The formation energy is relative to Co's fitted energy, Ti's fitted energy and O₂'s fitted energy.", "Its gap is called direct or indirect in the zone of the magnetic cell, which is twice as large as the crystal's primitive cell and folds its bands.", "In our tests on oxides, the gap in r²SCAN with a U missed measured ones by 0.5 eV on average, and was about as often too wide as too narrow.", "r²SCAN+U can choose the wrong magnetic order, or give one to a crystal that really has none."], "caution": "Some of these results are doubtful; see the notes after them.", "structure": {"cell": {"a": 5.08, "c": 13.896}, "sites": [["Co", "6c", 0, 0, 0.1432], ["Ti", "6c", 0, 0, 0.3546], ["O", "18f", 0.0183, 0.3719, 0.9208]], "relaxed_in": "r²SCAN+U (U = 2.3 eV on Co and 1.4 eV on Ti)", "before_relaxation": {"source": "a measured one from the Crystallography Open Database", "space_group": "R-3", "cell": {"a": 5.065, "c": 13.92}, "sites": [["Co", "6c", 0, 0, 0.1451], ["Ti", "6c", 0, 0, 0.3535], ["O", "18f", 0.0203, 0.3777, 0.9217]]}}, "values": {"formation_energy_eV_per_atom": -2.508, "energy_above_hull_meV_per_atom": 0, "band_gap_eV": 2.88, "gap_is_direct": false, "least_direct_gap_eV": 2.9, "density_g_per_cm3": 4.97, "volume_Å3_per_atom": 10.35, "magnetic_order": "antiferromagnetic", "kind_of_order_is_decided_in_this_method": true, "net_moment_μB_per_formula_unit": 0.0, "dimensions_of_bonding": 3, "is_polar": false, "nearest_neighbours_Å": {"Ti–O": 1.88, "Co–O": 2.05}, "neighbours": {"Co": "6 O (3 at 2.05 and 3 at 2.19 Å) [CoO₆ octahedron, angles 76 to 103°]", "Ti": "6 O (3 at 1.88 and 3 at 2.09 Å) [TiO₆ octahedron, uneven bonds, angles 80 to 103°]", "O": "2 Ti at 1.88 and 2.09 Å and 2 Co at 2.05 and 2.19 Å"}, "shortest_distances_of_other_pairs_Å": {"Co–Ti": 2.94, "Ti–Ti": 2.99, "Co–Co": 3.0}, "lowest_mixture_of_other_formulas": [{"formula": "CoTi2O5", "space_group": "Cmcm", "share_of_atoms": 0.533, "formation_energy_eV_per_atom": -2.81, "structure_is_from": "the Materials Project"}, {"formula": "Co2TiO4", "space_group": "P4_322", "share_of_atoms": 0.467, "formation_energy_eV_per_atom": -2.16, "structure_is_by_analogy": true}], "energy_above_that_mixture_meV_per_atom": -1}, "measured": ["Measured at an unlisted temperature: a = 5.065 Å and c = 13.920 Å (Newnham et al., Acta Crystallographica 17, 240, 1964; COD 2310633). The relaxed volume is 0.4% larger. In the measured cell, the relaxed fractional coordinates put every atom within 0.03 Å of its measured place.", "The measured enthalpy of formation is −2.503 eV per atom, at room temperature, taken here to be of the form with space group R-3 (quoted by Friedrich et al., arXiv:1811.08952, 2018).", "The measured magnetic order is antiferromagnetic, in an A-type pattern, by elastic neutron scattering, on a single crystal, at low temperature (Yuan et al., arXiv:2404.04390, 2024).", "The measured ordered moment of its Co atoms is 3.08 μB, at 1.5 K, by neutron diffraction, on a powder (Elliot et al., arXiv:2007.04199, 2020).", "The measured Néel temperature is 38 K, from the dielectric permittivity, on a single crystal (Dubrovin et al., arXiv:2008.05237, 2020).", "The measured direction of the moments is in the basal plane (quoted by Elliot et al., Nature Communications, 2021).", "The measured standard entropy is 18.88 J/(K·mol of atoms), at 298.15 K, by low-temperature heat-pulse calorimetry (Klemme et al., Chemistry Central Journal, 2011).", "The measured highest Raman-active phonon that isn't an LO mode is 693 cm⁻¹, at room temperature, by Raman scattering, on a single crystal (Dubrovin et al., arXiv:2008.05237, 2020).", "The measured static permittivity is 18.96, extrapolated from the paramagnet at 40 to 85 K, for 0 K, from the capacitance at 1 kHz, on a polycrystal (Harada et al., Physical Review B, 2016).", "The measured static permittivity is 12.67, along c, at room temperature, by far-infrared reflectivity, on a single crystal (Dubrovin et al., arXiv:2008.05237, 2020).", "The measured static permittivity is 23.83, in the basal plane, at room temperature, by far-infrared reflectivity, on a single crystal (Dubrovin et al., arXiv:2008.05237, 2020).", "The measured electronic permittivity is 4.08, along c, at room temperature, by far-infrared reflectivity, on a single crystal (Dubrovin et al., arXiv:2008.05237, 2020).", "The measured electronic permittivity is 5.18, in the basal plane, at room temperature, by far-infrared reflectivity, on a single crystal (Dubrovin et al., arXiv:2008.05237, 2020).", "A measured enthalpy of formation is usually for about 298 K, and from the elements in their standard states. It includes zero-point motion and the heat that the compound and its elements take up from 0 K, which a calculated formation energy leaves out.", "A real order can be non-collinear, or repeat over a longer distance than any of the few arrangements that are calculated.", "An ordered moment that is measured by neutrons includes the orbital part, and in an antiferromagnet is lowered by zero-point fluctuations of the spins, while a calculated one is the spin within a sphere.", "Measured: band gap 2.28 eV.", "Measured: band gap 2.88 eV (powder, diffuse reflectance).", "Measured: density 5 g/cm³.", "Measured: density 4.986 g/cm³ (X-ray).", "Measured: formation enthalpy -1207.5 kJ/mol, or -2.503 eV/atom (trigonal, 298 K).", "Measured: formation enthalpy -291.5 kcal/mol (298 K).", "Measured: formation enthalpy -1208 kJ/mol (298 K, Kubaschewski's thermochemical tables).", "Measured: volume 10.27 Å³/atom (diffraction).", "Measured: volume 10.31 Å³/atom (diffraction)."], "notes_on_the_results": {"notes": ["Through its 6 O, Co shares a face with 1 Ti, edges with 3 Co, and corners with 9 Ti. Through its 6 O, Ti shares a face with 1 Co, edges with 3 Ti, and corners with 9 Co.", "Learned potentials relaxed some other structures of this formula and put them higher, and DFT didn't calculate them. The nearest is in space group P-1, and is estimated to lie about 185 meV per atom higher.", "The relaxed crystal is itself among the listed phases, one from the Materials Project, and the Materials Project or the COD lists a sample in its space group.", "Occupations of the d shells' natural orbitals, out of 1 for each spin, with U = 2.3 eV on Co and 1.4 eV on Ti: Co, majority 1.00 × 3, 0.99 × 2 and minority 0.99 × 2, 0.11 × 2, 0.05; Ti, majority 0.29 × 2, 0.18 × 3 and minority 0.29 × 2, 0.16 × 3.", "The electrons with a U may settle in several states, and this is the lowest that a search found in this cell."]}, "run_times": {"relaxation_and_ground_state": ["r²SCAN+U single point, 12 runs: from 6 s (10 atoms, 98 k-points, spin-polarised) to 9 s (20 atoms, 49 k-points, spin-polarised, light settings) on 4 vCPUs (AMD EPYC), summing to 85 s.", "r²SCAN+U single point, 7 runs (spin-polarised): from 7 s (10 atoms, 432 k-points) to 12 s (10 atoms, 8×8×8 k-mesh) on 16 vCPUs (AMD EPYC), summing to 69 s.", "r²SCAN+U search for the lowest filling of the orbitals, 2 runs (spin-polarised, light settings): 7 s (20 atoms, 16 k-points) and 20 s (10 atoms, 3×3×3 k-mesh) on 4 vCPUs (AMD EPYC).", "r²SCAN+U relaxation (10 atoms, 98 k-points, spin-polarised, 6 steps): 7 s on 16 vCPUs (AMD EPYC).", "r²SCAN+U single point with band energies, 2 runs (20 atoms, 256 k-points, spin-polarised): 10 s (bands at 14 k-points) and 11 s (bands at 46 k-points) on 16 vCPUs (AMD EPYC).", "Together these used 33 vCPU-minutes."]}}